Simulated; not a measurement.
{"formula": "CoPt2", "space_group": "P-3m1", "property": "altermagnetism and spin splitting", "method": {"name": "r²SCAN", "program": "dft", "known_error": "Its classing of a given order agreed with a second analysis for all 137 antiferromagnets in our tests, so it is as sure as the calculated order and structure."}, "notes": ["In the calculated order, spins are parallel out to 5.43 Å, and opposed in all of the Co–Co pairs at 6.65 Å and in half at 7.18 Å. The real crystal's pattern can be another.", "The values leave out spin–orbit coupling.", "The remaining notes are on the crystal's structure and ground state.", "r²SCAN puts the magnetic metals Cr, Fe and Co too low in energy beside many of their compounds, so one that has been made can seem unstable, most of all where that element is among its competing phases.", "r²SCAN can give a metal moments that are too large, or that the real one lacks, and can choose the wrong order."], "caution": "The crystal's structure or ground state is in some doubt; see the notes after the results.", "structure": {"cell": {"a": 2.715, "c": 6.654}, "sites": [["Co", "1a", 0, 0, 0], ["Pt", "2d", "1/3", "2/3", 0.3143]], "relaxed_in": "r²SCAN", "starting_structure": "a calculated one from the Alexandria database"}, "values": {"is_altermagnet": false, "largest_spin_moment_within_a_sphere_μB": 2.19}, "ground_state": {"method": "r²SCAN", "program": "dft", "energy_above_hull_meV_per_atom": 40, "magnetic_order": "antiferromagnetic"}, "notes_on_the_results": {"notes": ["It isn't an altermagnet, since a translation takes one spin's atoms to the other's, which makes the two spins' bands the same at every k-point. None of the orders that were searched is one.", "The remaining notes are on the crystal's structure and ground state.", "The crystal lies 40 meV per atom above another structure of this formula, one from Alexandria in space group I4/mmm."]}}